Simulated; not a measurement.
{"formula": "Hf3Zr3FeSn2", "space_group": "P-62m", "property": "orbital make-up of the electronic states", "method": {"name": "r²SCAN, with Löwdin's projections of the states", "program": "our DFT code", "known_error": "In our tests on 61 crystals, our DFT code and VASP agreed within 0.05 eV on a centre and 1 point on a share nine times in ten, but another choice of orbitals often changes a share by 10 to 60% of itself, and typically moves a centre by 0.1 eV, or by 0.3 for an early metal's d and 0.7 for a metal's p."}, "notes": ["Our DFT code projects the states on free atoms' orbitals, made orthogonal by Löwdin's method, and our own script averages over energy, so counts and shares are approximate.", "A shell's centre is the mean energy of the middle 80% of its filled states, over all its element's atoms, and its marks are the means around their 10% and 90% points. Its count includes its share of the bonds, so a formally empty shell has one too.", "Energies are from the Fermi level, and states are counted down to −12 eV, or −17 for Hf 5d, Zr 4d, Sn 5s and Sn 5p. A shell may have gaps between its marks, so its centre is a mean and needn't be a level. Weight in a distant band can pull a mark far out, and the centre too.", "Densities of states are of both spins, and are converged to about 5%, except beside narrow peaks and in dips. Those at the Fermi level are averaged over about 0.1 eV, so beside a steep edge they take in its tail.", "The rest of the states lies in shells that aren't named, such as most elements' outer s, or in no orbital, as between the atoms. Most metals' empty p shells aren't projected on, so their neighbours' counts and shares take in part of that weight.", "These states are calculated without spin–orbit coupling, which would split Hf 5d and Sn 5p.", "The remaining notes are on the crystal's structure and ground state.", "r²SCAN puts the magnetic metals Cr, Fe and Co too low in energy beside many of their compounds, so one that has been made can seem unstable, most of all where that element is among its competing phases.", "r²SCAN can give a metal moments that are too large, or that the real one lacks, and can choose the wrong order."], "caution": "The crystal's structure or ground state is in some doubt; see the notes after the results.", "values": {"filled_shells": {"Hf 5d": {"electrons_per_atom": 3.1, "centre_eV": -1.64, "lower_mark_eV": -4.7, "upper_mark_eV": -0.3}, "Zr 4d": {"electrons_per_atom": 3.1, "centre_eV": -1.65, "lower_mark_eV": -3.7, "upper_mark_eV": -0.3}, "Fe 3d": {"electrons_per_atom": 6.8, "centre_eV": -2.09, "lower_mark_eV": -3.0, "upper_mark_eV": -0.7}, "Sn 5s": {"electrons_per_atom": 1.3, "centre_eV": -8.03, "lower_mark_eV": -9.3, "upper_mark_eV": -4.4}, "Sn 5p": {"electrons_per_atom": 3.0, "centre_eV": -2.97, "lower_mark_eV": -5.2, "upper_mark_eV": -1.1}}, "states_at_the_fermi_level_per_eV_per_atom": 0.82, "mean_states_per_eV_per_atom_in_ranges_from_the_fermi_level": {"−1.5 to 0 eV": 1.04, "−0.3 to 0 eV": 0.93, "0 to 0.3 eV": 0.75, "0 to 1.5 eV": 0.76}, "shares_at_the_fermi_level_percent": {"Hf 5d": 39, "Zr 4d": 35, "Fe 3d": 11, "Sn 5p": 5, "the rest": 10}, "states_at_the_fermi_level_per_eV_per_atom_of_its_element": {"Hf 5d": 0.95, "Zr 4d": 0.85, "Fe 3d": 0.84, "Sn 5s": 0.012, "Sn 5p": 0.18}}, "structure": {"cell": {"a": 7.998, "c": 3.428}, "sites": [["Hf", "3f", 0.3878, 0, 0], ["Zr", "3g", 0.7542, 0, 0.5], ["Fe", "1a", 0, 0, 0], ["Sn", "2d", "1/3", "2/3", 0.5]], "relaxed_in": "r²SCAN", "starting_structure": "a calculated one from the Open Quantum Materials Database"}, "ground_state": {"method": "r²SCAN", "program": "our DFT code", "energy_above_hull_meV_per_atom": 92, "magnetic_order": "ferromagnetic", "kind_of_order_is_decided_in_this_method": false}, "notes_on_the_results": {"notes": ["Within 1.5 eV of the Fermi level the density of states, per eV and atom and averaged over about 0.1 eV, is highest (1.28) at −1.40 eV. Within 1.5 eV of the Fermi level it is lowest (0.66) at +0.65 eV.", "The remaining notes are on the crystal's structure and ground state.", "The magnetic order is undecided, since the lowest states are too close to rank with confidence."]}, "run_times": {"this_property": ["Our DFT code, r²SCAN single point with density of states (9 atoms, 250 k-points, 1,900-point k-mesh for the density of states, spin-polarised): 4.1 min on 16 vCPUs (Intel Xeon)."]}}